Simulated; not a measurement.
{"formula": "YAc(CN2)3", "space_group": "R3", "property": "effective masses", "method": {"name": "r²SCAN without spin–orbit coupling or phonons, as the bare bands' conductivity masses, averaged over each edge's carriers at 300 K", "program": "The DFT code and BoltzTraP2 26.3.1", "known_error": "In our tests against HSE06 with spin–orbit coupling, r²SCAN's mean masses were 8% off for the electrons of 12 semiconductors and 13% off for the holes of nine, which were mostly too light."}, "notes": ["A carrier's mass is the harmonic mean over directions.", "The distance to the next band is the least at one k-point, among the states within 0.1 eV of the edge.", "Spin–orbit coupling on its heavy atoms can change the masses markedly.", "Coordinates of k are in the reciprocal axes of the conventional cell.", "The remaining notes are on the crystal's structure and ground state.", "The gap in r²SCAN is typically 20 to 30% too narrow, by our tests."], "structure": {"cell": {"a": 6.756, "c": 14.963}, "sites": [["Y", "3a", 0, 0, 0], ["Ac", "3a", 0, 0, 0.3639], ["C", "9b", 0.1042, 0.3624, 0.8396], ["N", "9b", 0.0019, 0.4975, 0.5799], ["N", "9b", 0.0153, 0.2844, 0.0991]], "relaxed_in": "r²SCAN", "starting_structure": "a calculated one from the Alexandria database"}, "values": {"electron_mass_mₑ": 1.5, "electron_masses_by_direction_mₑ": {"in the ab plane": 2.4, "along c": 0.84}, "electron_density_of_states_mass_mₑ": 1.6, "effective_density_of_conduction_states_at_300_K_per_cm3": 4.9e+19, "conduction_bottom_at": "Γ", "distance_to_the_next_conduction_band_eV": 0.27, "hole_mass_mₑ": 2.9, "hole_masses_by_direction_mₑ": {"in the ab plane": 5.2, "along c": 1.5}, "hole_density_of_states_mass_mₑ": 9.6, "effective_density_of_valence_states_at_300_K_per_cm3": 7.5e+20, "valence_top_at": "near k = (0.13, 0.28, 0.47)", "distance_to_the_next_valence_band_eV": 0.02}, "ground_state": {"method": "r²SCAN", "program": "dft", "energy_above_hull_meV_per_atom": 58, "magnetic_order": "none"}, "run_times": {"this_property": ["r²SCAN single point with band energies, 3 runs (11 atoms, 4×4×4 k-mesh): from 14 s (bands at 1 k-point) to 32 s (bands at 60 k-points) on 4 vCPUs (Intel Xeon), summing to 65 s.", "r²SCAN single point with band energies, 4 runs (11 atoms, 4×4×4 k-mesh): from 19 s (bands at 270 k-points) to 28 s (bands at 287 k-points) on 16 vCPUs (Intel Xeon), summing to 96 s.", "BoltzTraP2, band interpolation and Boltzmann transport (11 atoms, 6 bands, 594 irreducible k-points): 33 s on 4 vCPUs (Intel Xeon).", "Together these used 32 vCPU-minutes."]}}